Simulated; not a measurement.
{"material": "amorphous Al₄₃Si₃₈Zr₁₀B₉ oxynitride with 16% N", "nominal_atomic_percent": {"Al": 16.47, "B": 3.45, "N": 9.87, "O": 51.83, "Si": 14.55, "Zr": 3.83}, "how_its_cells_were_made": "The learned potential PET-MAD-S 1.6 cooled 6 melts of about 100 atoms (starting temperature 4000 to 4500 K) at 110 to 120 K/ps, with its pressure corrected to DFT's, to 45% of their starting temperature, and then to 300 K in a few ps. VASP, in r²SCAN+rVV10 without spin, then relaxed each glass's atoms and volume at 0 K. Springs kept the hot anions from pairing. So fast a quench leaves more disorder than a real glass has, and the composition may really crystallise or unmix.", "cells": 6, "density": {"method": "The volume that VASP's r²SCAN+rVV10 gave after the learned potential's quench.", "known_error": "It was 4% from the measured density (root mean square) in 45 oxide glasses and dense films.", "g_per_cm3": 3.04}, "thermal_conductivity": {"method": "Calculated by the harmonic theory of Allen and Feldman, in r²SCAN+rVV10 without spin, by our plane-wave PAW DFT code. That relaxed each cell's atoms again at its volume, to 0.003 eV/Å, and found its force constants by perturbation theory, at 500 eV and Γ. They were interpolated to 4×4×4 wavevectors, with the long-ranged forces of the Born charges. A mode's diffusivity sums its couplings to the others by the heat flux, and we gave that sum's delta function a Gaussian's standard deviation of 1.5 to 1.6 meV, which is four spacings of the lower half of the modes. The modes have Bose–Einstein statistics, and the structure is frozen at every temperature. Anharmonicity, the long free paths of sound waves, any electrons' heat and a film's interfaces are left out.", "known_error": "It usually reads low, and it failed its check on films. For about 55 bulk oxide glasses at room temperature, it gave a median 0.8 of the measured value, and 0.65 to 1.1 for eight in ten. About a quarter of those were measured as diffusivities, which we multiplied by our own heat capacities. For 19 oxide and nitride films the median was 0.8 too, but that range was 0.5 to 1.6, and it predicted the changes between one laboratory's films no better than assuming none. In–Zn and In–Ga–Zn oxides read 0.45 to 0.75, and no oxide of Hf or Zr could be checked. Other temperatures are nearly unchecked, and the cold values can be much lower still, as Si₃N₄'s was at 100 K.", "numerical_tests": "In tests on three to fourteen oxide cells each, other k-points, a higher cutoff or HSE06 moved the value at 300 K by under 2%. Twice the atoms moved Al₂O₃'s by 2%, and SiO₂'s by −1 ± 8%. VASP's force constants, with our own sum, agreed within 3% in two cells.", "at_300_k_w_per_m_k": 1.01, "its_standard_error_over_the_cells": 0.01, "by_cell_at_300_k_w_per_m_k": {"1": 0.968, "2": 1.01, "3": 1.01, "4": 1.07, "5": 1.02, "6": 0.985}, "thermal_diffusivity_at_300_k_mm2_per_s": 0.477, "by_temperature_w_per_m_k": {"100 K": 0.437, "150 K": 0.65, "200 K": 0.808, "250 K": 0.924, "300 K": 1.01, "400 K": 1.12, "500 K": 1.19, "600 K": 1.24}}, "minimum_thermal_conductivity": {"method": "Cahill and Pohl's formula, for comparison, with the speeds of sound from Voigt's averages of VASP's r²SCAN+rVV10 elastic constants. For those a learned potential proposed how the ions follow a strain.", "known_error": "For about 75 oxides and nitrides, the value at 300 K was a median 1.0 times the measured one, and 0.7 to 1.6 for eight in ten. Such cells' Young's moduli average about a fifth under the measured ones, so the speeds are probably a tenth low.", "longitudinal_and_transverse_speeds_km_per_s": [6.87, 3.89], "at_300_k_w_per_m_k": 1.3, "at_high_temperature_w_per_m_k": 1.6}, "thermodynamics": {"method": "Our harmonic sums over the same r²SCAN+rVV10 modes of our DFT code, at constant volume.", "known_error": "They weren't checked against measurements. They leave out anharmonicity, expansion, the glass transition and the configurational entropy.", "heat_capacity_j_per_g_k": {"100 K": 0.223, "150 K": 0.371, "200 K": 0.501, "250 K": 0.609, "300 K": 0.697, "400 K": 0.826, "500 K": 0.909, "600 K": 0.965}, "vibrational_entropy_at_300_k_j_per_k_and_mole_of_atoms": 13.5, "zero_point_energy_mev_per_atom": 98.3}, "vibrations": {"method": "Our sums over the same harmonic r²SCAN+rVV10 modes and Allen–Feldman diffusivities of our DFT code, with the cells pooled. A participation ratio is 1 where all atoms share a mode's energy equally.", "known_error": "They weren't checked against measurements. In four cells of various glasses, VASP's wavenumbers agreed within about 5 cm⁻¹ (root mean square). So small a cell describes the lowest band poorly, and overstates a localised mode's participation ratio.", "columns": ["per cent of the modes", "their mean diffusivity in mm²/s", "per cent of the conductivity at 300 K", "their mean participation ratio at Γ", "per cent of the infrared intensity at Γ, by the Born charges of every cell"], "by_wavenumber_per_cm": {"0 to 100": [3.7, 0.978, 12.1, 0.29, 0.4], "100 to 200": [11.5, 0.65, 24.4, 0.4, 1.5], "200 to 300": [13.6, 0.541, 22.3, 0.45, 3.5], "300 to 400": [13.3, 0.46, 16.6, 0.46, 6.7], "400 to 500": [10.9, 0.385, 9.9, 0.44, 8.7], "500 to 600": [9.6, 0.328, 6.2, 0.39, 8.7], "600 to 700": [8.7, 0.267, 3.8, 0.31, 10.3], "700 to 800": [7.4, 0.218, 2.1, 0.25, 11.3], "800 to 900": [6.1, 0.204, 1.2, 0.17, 14.5], "900 to 1000": [5.5, 0.171, 0.7, 0.15, 9.9], "1000 to 1100": [4.9, 0.153, 0.4, 0.11, 9.9], "1100 to 1200": [2.8, 0.16, 0.2, 0.07, 7.5], "1200 to 1300": [0.9, 0.121, 0.0, 0.04, 2.8], "1300 to 1400": [0.6, 0.054, 0.0, 0.03, 2.0], "1400 to 1500": [0.4, 0.073, 0.0, 0.02, 1.9], "1500 to 1600": [0.1, 0.043, 0.0, 0.02, 0.5]}}, "dielectric_response": {"method": "Perturbation theory in r²SCAN+rVV10 by our DFT code, on a shifted 2×2×2 mesh, with the ions' part from the harmonic modes at Γ. One soft mode can dominate that part in a cell, so these are medians over every cell.", "known_error": "These weren't themselves checked against measurements. In 356 oxide cells both constants were a median 2% above those of a method in VASP, whose static constant erred by about 25% against measured oxides. That one was 1.6 to 1.8 times too high for five of nine films with much La or Zr, and only 0.4 to 0.6 of the four highest measured constants, those of Nb₂O₅, SrTa₂O₆, LaLuO₃ and a bismuth borate.", "electronic_dielectric_constant": 2.95, "static_dielectric_constant": 8.09, "mean_born_charges_e": {"Al": 2.82, "B": 2.18, "N": -2.17, "O": -1.86, "Si": 3.22, "Zr": 4.35}}, "run_times": ["r²SCAN+rVV10 relaxation, perturbation theory with a field and Allen–Feldman sums in our DFT code, 6 runs (99 to 102 atoms): 367 to 426 s each on 16 vCPUs (AMD EPYC)."]}